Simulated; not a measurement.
{"formula": "Rb2Cd(SeO3)2", "space_group": "R-3m", "property": "point defect", "of": {"defect": "Pm on Cd's site"}, "method": {"name": "r²SCAN supercell at one k-point, searched from several starting structures in PBEsol, relaxed in VASP, given its energies by single points in our DFT code, corrected for its size, and set against HSE06's band edges, with the 4f electrons of Pm held in the core, as many as Pm³⁺ has", "program": "VASP 6.6.1 for the supercells' structures, with our DFT code for their energies, our DFT code for the band edges and the permittivity, and pydefect 0.10.1 for the correction", "known_error": "This sort of defect wasn't checked systematically, but donors' levels deeper than 0.1 eV were 0.4 eV from measured ones on average, and anion vacancies' 0.6 eV; any level at which the 4f shell of Pm gains or loses an electron is missing, and so is any charge that needs one; formation energies were 0.5 eV off for Schottky and Frenkel pairs, nearly all in halides, and a like calculation of neutral oxygen vacancies was 0.8 eV off. All those tests but the oxygen vacancies' had VASP's energies for the supercells, and not our DFT code's. The cells weren't relaxed again in our DFT code, which would usually change the energies only slightly."}, "notes": ["Charges from +1 to −1 were calculated, in a supercell of 66 atoms whose images lie 11.0 Å apart. There, at one mean-value k-point, away from Γ, VASP relaxed eleven defect structures with PBEsol, and then, with r²SCAN, the best at each charge that the defect held. A relaxation stops, often at its first step in the second functional, once it is predicted to gain under 4 meV more in the first or 8 meV in the second, and that gain is counted. One that runs out of steps may have up to 50 meV left. The size correction (after Kumagai and Oba) uses a static permittivity of 5.0 to 9.0 by axis.", "The 4f electrons of Pm are held in the core, so any band edge, level or trapping that they would bring is left out.", "The remaining notes are on the crystal's structure and ground state.", "The gap in r²SCAN is typically 20 to 30% too narrow, by our tests."], "caution": "Some of these results are doubtful; see the notes after them.", "structure": {"cell": {"a": 5.756, "c": 19.718}, "sites": [["Rb", "6c", 0, 0, 0.1968], ["Cd", "3a", 0, 0, 0], ["Se", "6c", 0, 0, 0.3732], ["O", "18h", 0.1546, 0.8454, 0.5903]], "relaxed_in": "r²SCAN", "starting_structure": "a measured one from the Crystallography Open Database"}, "values": {"host_band_gap_eV": 5.45, "stable_charges": null, "transition_levels": [{"charges": "+1/0", "above_valence_band_eV": null, "below_conduction_band_eV": null}, {"charges": "0/-1", "above_valence_band_eV": null, "below_conduction_band_eV": null}], "formation_energy_with_fermi_level_at_valence_band_top_eV": {"+1": -2.0, "0": null, "-1": 6.59}, "formation_energy_with_fermi_level_in_mid_gap_eV": 0.72, "growth_for_these_energies": {"favours_the_defect": "most", "chemical_potentials_from_elements_at_0_K_eV": {"Pm": -6.93, "Cd": -1.16}, "in_equilibrium_with": ["solid Rb₂SeO₃ (structure by analogy)", "solid CdSe from the Materials Project", "solid Pm₂O₃ from the Materials Project", "solid RbPm(SeO₃)₂ from Alexandria"]}, "unpaired_electrons_outside_4f_shells": {"+1": 0, "0": 1, "-1": 0}}, "ground_state": {"method": "r²SCAN", "program": "our DFT code", "energy_above_hull_meV_per_atom": 0, "magnetic_order": "none"}, "notes_on_the_results": {"notes": ["Aligned by the mean electrostatic potential, HSE06's valence-band top lies 0.63 eV below r²SCAN's, and its conduction-band bottom 0.37 eV above r²SCAN's, whose gap is 4.44 eV with the supercell's settings. Unless it is said below, a deep level stays put while those edges move, so its depth changes by that edge's shift.", "The formation energies and levels are from single points in our DFT code with r²SCAN, at the same k-point, on the structures that VASP relaxed: the perfect cell's and the defect's at charges of +1, 0 and −1, and also as the trapped electron distorts it. The elements' energies are our DFT code's too, as the chemical potentials are. The structures, the spins, the orbitals that decide which states count and the relaxation that follows a capture are VASP's. So are r²SCAN's own gap and band edges above. Our DFT code holds the 4f electrons of Pm in the core too, with an f projector that was set by agreement with VASP.", "The charges' crossing (+1/−1) lies 4.30 eV above the valence-band top.", "At a charge of +1, it has 6 O at 2.33 Å, where Cd had 6 O at 2.33 Å. At a charge of −1, it has 6 O at 2.26 to 2.56 Å, where Cd had 6 O at 2.33 Å, and lies 0.5 Å off the site, and 2 O atoms have moved 1.0 to 1.1 Å off their sites. At a charge of 0 the defect has the localised electron. 35% of its orbital is on one Se, with 54% in all on three O nearby. The Se's 3 bonds to O, of 1.69 to 1.72 Å, lengthen by between 0.06 and 0.15 Å. The Se moves 0.30 Å relative to those neighbours.", "The following capture's numbers are only for information, and aren't settled, since the energy of one of its two charges isn't. At a charge of 0 the defect can capture a hole from the valence-band top, which frees 3.89 eV. The atoms then move, by 5.4 amu^½ Å in mass-weighted distance, and give 2.35 eV to phonons, so the emission peaks at 1.55 eV. Of that relaxation, 0.33 eV is the correction for the cell's size, mostly for the ions' polarisation beyond it. The motion and its forces are only those within the cell. By the forces that set off that motion, the phonons' mean energy is 42 meV, and so the Huang–Rhys factor is 55. That makes the band 0.74 eV wide at half its height in the cold, and 0.90 eV at 300 K. The two states' parabolas cross 0.25 eV up, which is the classical barrier to capture without light. Any error in HSE06's gap passes into these energies.", "At a charge of 0 the electron is loosely trapped. In our tests such ones came out up to 1.1 eV deeper than in HSE06, so that charge's energy and levels aren't settled.", "These numbers aren't settled, and are only for information. The charges that came out stable are +1, 0 and −1. With the Fermi level at the valence-band top, the formation energy came out at 1.89 eV at a charge of 0. A localised carrier's energy is from an orbital of the distorted cell without it, and moves with its band edge from r²SCAN to HSE06. Counted from the valence-band top, the runs put the level (+1/0) at 3.89 eV and the level (0/−1) at 4.71 eV.", "O₂ is taken as no richer than at 1000 K and 1 bar, and all else is at 0 K. With the Fermi level less than 2.00 eV above the valence-band top its energy is below zero, so it would form until it had pushed the Fermi level back.", "Only the nearest neighbours are listed, so longer bonds may be left out. HSE06 often makes so wide a gap too narrow, by a few tenths of an eV or, in the widest, by over 2 eV, so levels may lie further from one edge or both than is given, and one just inside the true gap may be missed. The edges' error also passes into the formation energies of charged states, and of those with a shallow or localised carrier."]}, "run_times": {"this_property": ["Our DFT code, r²SCAN single point (11 atoms, 4×4×4 k-mesh): 9 s on 4 vCPUs (Intel Xeon).", "Our DFT code, HSE06 single point with band energies (11 atoms, 36 k-points, bands at 3 k-points): 24 s on 16 vCPUs (Intel Xeon).", "Our DFT code, r²SCAN single point with band energies (11 atoms, 108 k-points, bands at 4 k-points): 11 s on 4 vCPUs (Intel Xeon).", "Our DFT code, r²SCAN DFPT Γ-point phonons, permittivity and Born charges with their ground state (11 atoms, 4×4×4 k-mesh, further k-points of its own for the field's response): 36 s on 16 vCPUs (Intel Xeon).", "pydefect, finite-size charge corrections, 17 runs: 2 to 4 s each on 4 vCPUs (AMD EPYC), summing to 46 s.", "Our DFT code, r²SCAN single point, 4 runs (66 atoms, 1 k-point): from 21 s (charged cell) to 38 s (spin-polarised) on 16 vCPUs (Intel Xeon), summing to 1.9 min.", "Our DFT code, r²SCAN single point (66 atoms, 1 k-point): 23 s on 4 vCPUs (Intel Xeon).", "Our DFT code, r²SCAN single point with band energies (11 atoms, 108 k-points, bands at 16 k-points): 18 s on 4 vCPUs (Intel Xeon).", "Its runs, timed or not, include those on the perfect crystal, and any on an element, but not those behind its hull of competing phases."]}}